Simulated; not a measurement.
{"formula": "Ca2ZnAl7", "space_group": "P4mm", "property": "electric field gradients and quadrupole couplings", "method": {"name": "r²SCAN", "program": "dft", "known_error": "In our tests on 74 crystals, 83 quadrupole couplings of various elements lay typically 10% from the measured ones, and within 25% four times in five, though small ones can be far off."}, "notes": ["The gradients are for atoms at rest. Vzz is the tensor's principal value of largest size. A coupling is the size of eQVzz/h, for the isotope's tabulated quadrupole moment Q (Stone, IAEA, INDC(NDS)-0833, 2021). A site's number counts its element's sites in the structure's order."], "caution": "Some of these results are doubtful; see the notes after them.", "structure": {"cell": {"a": 4.24, "c": 11.29}, "sites": [["Ca", "1a", 0, 0, 0], ["Ca", "1b", 0.5, 0.5, 0.4953], ["Zn", "1a", 0, 0, 0.3857], ["Al", "1a", 0, 0, 0.6037], ["Al", "1b", 0.5, 0.5, 0.1126], ["Al", "1b", 0.5, 0.5, 0.8865], ["Al", "2c", 0.5, 0, 0.255], ["Al", "2c", 0.5, 0, 0.7459]], "relaxed_in": "r²SCAN", "starting_structure": "a guess, made by putting other elements into another crystal's structure, and relaxing or resizing it with learned potentials"}, "values": {"sites": {"Ca1": {"Vzz_1e21_V_per_m2": 0.99, "asymmetry": 0.0, "isotope": "43Ca", "quadrupole_coupling_size_MHz": 0.981, "highest_NQR_line_MHz": 0.21}, "Ca2": {"Vzz_1e21_V_per_m2": 1.03, "asymmetry": 0.0, "isotope": "43Ca", "quadrupole_coupling_size_MHz": 1.02, "highest_NQR_line_MHz": 0.218}, "Zn": {"Vzz_1e21_V_per_m2": -2.06, "asymmetry": 0.0, "isotope": "67Zn", "quadrupole_coupling_size_MHz": 6.08, "highest_NQR_line_MHz": 1.83}, "Al1": {"Vzz_1e21_V_per_m2": -1.43, "asymmetry": 0.0, "Vzz_axis": "along c (towards a neighbouring Zn)", "isotope": "27Al", "quadrupole_coupling_size_MHz": 5.05, "highest_NQR_line_MHz": 1.52}, "Al2": {"Vzz_1e21_V_per_m2": -0.84, "asymmetry": 0.0, "Vzz_axis": "along c (towards a neighbouring Al)", "isotope": "27Al", "quadrupole_coupling_size_MHz": 2.98, "highest_NQR_line_MHz": 0.894}, "Al3": {"Vzz_1e21_V_per_m2": -0.96, "asymmetry": 0.0, "Vzz_axis": "along c (towards a neighbouring Al)", "isotope": "27Al", "quadrupole_coupling_size_MHz": 3.41, "highest_NQR_line_MHz": 1.02}, "Al4": {"Vzz_1e21_V_per_m2": -1.31, "asymmetry": 0.21, "Vzz_axis": "along c", "isotope": "27Al", "quadrupole_coupling_size_MHz": 4.64, "highest_NQR_line_MHz": 1.38}, "Al5": {"Vzz_1e21_V_per_m2": -1.37, "asymmetry": 0.02, "Vzz_axis": "along c", "isotope": "27Al", "quadrupole_coupling_size_MHz": 4.84, "highest_NQR_line_MHz": 1.45}}}, "ground_state": {"method": "r²SCAN", "program": "dft", "energy_above_hull_meV_per_atom": 0, "magnetic_order": "none"}, "notes_on_the_results": {"notes": ["By Löwdin's projections, Al1's p orbital along the axis of Vzz holds 0.97 electrons, and the two across it 0.80 each on average; Al4's p orbital along the axis of Vzz holds 0.95 electrons, and the two across it 0.75 each on average; Al5's p orbital along the axis of Vzz holds 0.82 electrons, and the two across it 0.67 each on average. These counts move charge from anions to cations, so they compare only between sites with like neighbours, and to about 0.03 electron. In our tests an imbalance of under 0.2 electron followed the gradient poorly.", "At Ca1, Ca2 and Zn, a coarser mesh of k-points may change the gradient by up to a quarter, or by 0.04 × 10²¹ V/m² where it is small.", "The remaining notes are on the crystal's structure and ground state.", "Learned potentials relaxed some other structures of this formula and put them higher, and DFT didn't calculate them, so one may still be lower."]}, "run_times": {"this_property": ["r²SCAN single point with electric field gradients, 2 runs (10 atoms): 9 s (968 k-points) and 11 s (1,960 k-points) on 16 vCPUs (AMD EPYC).", "r²SCAN single point (10 atoms, 432 k-points): 17 s on 4 vCPUs (AMD EPYC).", "Together these used 6.5 vCPU-minutes."]}}